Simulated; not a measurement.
{"formula": "HfNiIrIn", "space_group": "F-43m", "property": "optical response and colour of a metal", "method": {"name": "r²SCAN", "program": "dft", "known_error": "In our tests on 21 metals, its reflectance near 633 nm missed the measured one by 4 percentage points in the median, but by 19 to 28 in copper, TiN and AuAl₂, and in an earlier test by 38 in VN."}, "notes": ["The spectrum is that of independent particles, without local fields or spin–orbit coupling. The free electrons' damping isn't calculated, but taken as 0.1 eV. The transitions between bands are smeared by 0.1 eV, and their lifetimes, which would smooth peaks and dips, are left out.", "A reflectance is a flat surface's at normal incidence, and the colour is that of its mirror reflection in daylight. They and ε are means over polarisations. The film is free-standing and has that mean ε, and the sunlight is AM1.5G. The sphere is far smaller than the wavelength, and a value for a range is a mean over photon energy. The dip is the lowest clear local minimum from 390 to 750 nm, and its place is only rough.", "These are the figures of the magnetic order that is given, and can change much with that order. The plasma energy and colour can be far off if the moments are false. Its magnetic order, with its orbitals, has less symmetry than the structure, and so adds to any difference between polarisations. Domains, or warmth, would average that part out.", "The lowest plasmon is taken as the first energy at which ε₁ rises through zero with an ε₂ under 2, or under 5 if that zero is sharp. The strongest peak of energy loss can lie far higher. Over 8 eV ε₁ often grazes zero, so the plasmon can be many eV wide, and another zero could have counted. Its energy hasn't been tested against measurement."], "caution": "The crystal's structure or ground state is in some doubt; see the notes after the results.", "structure": {"cell": {"a": 6.383}, "sites": [["Hf", "4a", 0, 0, 0], ["Ni", "4c", 0.25, 0.25, 0.25], ["Ir", "4d", 0.75, 0.75, 0.75], ["In", "4b", 0.5, 0.5, 0.5]], "relaxed_in": "r²SCAN", "starting_structure": "a calculated one from the Alexandria database"}, "values": {"unscreened_plasma_energy_of_free_electrons_eV": 1.84, "polarisation_of_plasmon_and_onset": "in the direction in which the crystal conducts best", "lowest_plasmon_eV": 14.11, "interband_onset_eV": null, "reflectance_percent": {"450 nm": 45, "550 nm": 37, "633 nm": 43, "650 nm": 44}, "permittivity_at_633_nm": {"ε1": 3.8, "ε2": 13}, "dip_in_reflectance": {"wavelength_nm": 540, "reflectance_percent": 36}, "interband_ε2": {"0.5 eV": 113, "0.75 eV": 96, "1 eV": 35, "1.25 eV": 15, "1.5 eV": 14, "2 eV": 13, "3 eV": 15, "5 eV": 13}, "colour_CIELAB": {"L*": 69, "a*": 7, "b*": -6, "C*": 9}, "sunlight_absorbed_by_an_opaque_piece_percent": 48, "daylight_through_a_10_nm_film_percent": 36, "width_of_hyperbolic_range_eV": null, "absorption_of_a_small_sphere_in_water_um2_per_um3": {"400 to 700 nm": 12, "700 to 1350 nm": 7.4}, "mean_interband_ε2_from_800_to_2500_nm": 53}, "ground_state": {"method": "r²SCAN", "program": "dft", "energy_above_hull_meV_per_atom": 57, "magnetic_order": "antiferromagnetic"}, "notes_on_the_results": {"notes": ["The free electrons' plasma energy is 1.84 eV (1.9 at 40° from c, 1.9 at 37° from b and 1.6 at 55° from c). The plasmon is given for light polarised in the direction in which the crystal conducts best. That polarisation's ε₁ first rises through zero at 0.18 eV, but with an ε₂ of 73 that is too damped to count as a plasmon. The lowest zero that is sharp, or has little loss, is the plasmon at 14.11 eV.", "Up to 8 eV, the mean ε₂ of the transitions between bands has local peaks of 119 at 0.6 eV, 16 at 2.8 eV and 16 at 4.6 eV. For light polarised in the direction in which the crystal conducts best, the ε₂ of the transitions between bands is already over 1 at 0.3 eV, the lowest energy that is looked at, so no onset is given. A clear window, in which it stays under 1 just above the plasmon, is looked for only where the plasmon lies under 5 eV.", "At 633 nm, depending on the polarisation, the reflectance runs from 41 to 44%, a contrast of 3 points.", "Between 0.5 and 5 eV, a small sphere of it in water absorbs with its most prominent peak at 2.20 eV, where its cross-section for each volume is 13 μm² per μm³ and ε is 4.7 + 10i for the polarisation that absorbs most. By 5 eV that cross-section has risen further, to 42. The sphere's plasmon needs ε₁ near −3.5 and a small ε₂.", "From 0.70 eV to 0.75 eV, ε₁ is negative for one polarisation and positive for another. But to count as hyperbolic it has to be larger in size than ε₂ in both, and no such range is 0.05 eV wide. Within that stretch it comes nearest at 0.74 eV, where ε is −6.6 + 94i at 35° from c and 6.0 + 106i at 55° from c.", "The order of its spins splits polarisations that the structure makes alike, so its contrast between polarisations and any hyperbolic range may owe something to that order, and aren't given as values.", "The remaining notes are on the crystal's structure and ground state.", "Only some starts reach its moments, and DFT often gives such a metal moments that the real one lacks, so this one's may not be real."]}, "run_times": {"this_property": ["r²SCAN single point with independent-particle optics (8 atoms, 864 k-points, 144 bands, k·p interpolation between the k-points, spin-polarised): 98 s on 16 vCPUs (AMD EPYC)."]}}